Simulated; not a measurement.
{"material": "amorphous Al₀.₈Ga₀.₂O₁.₅ on 4H-SiC", "family": "amorphous insulators on GaN and silicon carbide", "design": {"channel": "4H-SiC", "host": "Al", "guest": "Ga", "share": 0.2, "nitrogen": 0}, "what": "one cell of amorphous Al₀.₈Ga₀.₂O₁.₅", "formula": "Al40Ga10O75", "method": "Quenched from the melt with the learned potential PET-MAD, which also gave the vibrations, and relaxed with its cell in r²SCAN (our DFT code). The gap with vibrations is from one snapshot, so its difference from the gap at rest is noisy. A gap is at Γ. It passes over one filled level for every 20 anions, and up to as many empty ones that are spread over fewer than ten atoms. Our DFT code is version 0.2.0, and VASP is version 6.6.1, in our patched build r10. PET-MAD gives forces in two ways, as the gradient of its energy and by a quicker direct prediction, which needn't agree with it. This cell was quenched with the gradient, and the glasses in the method's own check against measurements with the direct forces. The optical permittivity is from r²SCAN in VASP.", "check_against_measurements": {"summary": "Barriers for holes were compared with 18 photoemission values from three groups, mostly of simple oxides on GaN. A change of insulator within one group's values was 0.63 eV off, against 1.03 eV for predicting no change, but among the metal oxides alone it was hardly better than predicting no change. Barriers for electrons failed the same check (1.6 eV off, no better than no change), and oxynitrides, the interface's own dipole and the other properties are unchecked.", "properties": {"barrier for holes": {"bar": "missed, with an error in a change of 0.63 eV, where 0.5 was allowed and predicting no change gives 1.03", "least_change_taken_as_resolved": "0.65 eV"}}, "failed": {"barrier for electrons": "an error in a change of 1.63 eV, against a bar of 0.50 and 1.60 for predicting no change"}}, "known_limit": "Against 12 measured cases on GaN and SiC, ten of this method's conduction edges were within about 0.8 eV, as often high as low. MgO's was about 3 eV too low, and that of an oxide of Al and Ti 1.5 eV too high. So a change in the barrier for electrons between insulators was no better than predicting none.", "caveats": ["By our own rule, a cell is partly crystallised if its cations' strongest Bragg peak is over half a perfect crystal's. Glassy ones have 0.15 to 0.4 of it, and some lie between.", "The hybrid's gaps of these glasses can miss those of real films by about 2 eV either way. Silica's is 9.9 eV against a measured 8.9 (Afanas'ev and Stesmans, 2000), and MgO's barriers on GaN are 2.3 eV for holes and 0.1 for electrons, against a measured 1.2 and 2.8 (Supardan and colleagues, 2019)."], "quench_ps": 14.7, "partly_crystallised": false, "density_g_cm3": 3.477, "optical_permittivity_zz": 2.888, "gap_ev": {"r2scan": 3.702, "hse06": 4.823, "dielectric_dependent_pbe0": 6.542, "dielectric_dependent_pbe0_with_vibrations": 6.325}, "cations": {"Al": {"anions_around": 4.425, "median_bond_angstrom": 1.8}, "Ga": {"anions_around": 4.5, "median_bond_angstrom": 1.89}}, "largest_force_left_ev_angstrom": 0.026, "structure_from_learned_potential": {"lattice_angstrom": [[11.252, 0.0, 0.0], [0.0, 11.252, 0.0], [0.0, 0.0, 11.252]], "sites_fractional": [["O", 0.7058, 0.9522, 0.2861], ["O", 0.5391, 0.6444, 0.2509], ["Ga", 0.7994, 0.6577, 0.0082], ["O", 0.1637, 0.6285, 0.0196], ["Al", 0.9165, 0.7965, 0.2336], ["O", 0.2475, 0.3961, 0.9907], ["O", 0.8407, 0.3242, 0.8079], ["Al", 0.5515, 0.8357, 0.9114], ["Al", 0.165, 0.1742, 0.4629], ["O", 0.0547, 0.9097, 0.6266], ["O", 0.5702, 0.0224, 0.105], ["O", 0.3744, 0.6871, 0.4287], ["Al", 0.4403, 0.4338, 0.4457], ["Al", 0.9521, 0.4988, 0.2292], ["O", 0.7081, 0.8158, 0.9351], ["Al", 0.7478, 0.3794, 0.693], ["O", 0.0332, 0.7231, 0.7806], ["Ga", 0.499, 0.0638, 0.8345], ["O", 0.9968, 0.6622, 0.2322], ["Al", 0.9955, 0.0206, 0.724], ["O", 0.6643, 0.4413, 0.2486], ["O", 0.4312, 0.9055, 0.5326], ["O", 0.1766, 0.8476, 0.4161], ["Al", 0.9434, 0.2708, 0.3253], ["O", 0.4579, 0.1729, 0.6113], ["O", 0.6603, 0.1413, 0.9141], ["Al", 0.0952, 0.5457, 0.5926], ["O", 0.0832, 0.2901, 0.8542], ["O", 0.904, 0.3432, 0.1896], ["O", 0.2876, 0.0685, 0.4547], ["O", 0.6158, 0.4365, 0.7725], ["Al", 0.5268, 0.657, 0.0903], ["Al", 0.886, 0.6687, 0.7289], ["O", 0.4573, 0.9088, 0.2993], ["O", 0.6231, 0.8053, 0.4687], ["O", 0.8244, 0.6032, 0.8509], ["Al", 0.7843, 0.2344, 0.9208], ["Al", 0.0645, 0.1574, 0.9288], ["O", 0.6435, 0.5877, 0.0173], ["O", 0.6088, 0.0867, 0.4288], ["Al", 0.3844, 0.3152, 0.9619], ["O", 0.38, 0.606, 0.1121], ["Al", 0.8347, 0.1759, 0.5734], ["Ga", 0.7506, 0.1126, 0.3082], ["O", 0.3491, 0.0315, 0.7444], ["O", 0.0401, 0.084, 0.4588], ["Al", 0.8412, 0.8927, 0.9452], ["O", 0.9453, 0.599, 0.5944], ["Al", 0.1804, 0.4222, 0.3363], ["O", 0.7943, 0.7805, 0.652], ["Al", 0.3747, 0.0382, 0.589], ["O", 0.596, 0.9368, 0.7765], ["Al", 0.4785, 0.7556, 0.5235], ["Al", 0.938, 0.0688, 0.1141], ["O", 0.1796, 0.8732, 0.9761], ["O", 0.4453, 0.1722, 0.9417], ["O", 0.5511, 0.542, 0.4576], ["O", 0.5447, 0.8131, 0.0848], ["O", 0.9618, 0.166, 0.6771], ["O", 0.1115, 0.4731, 0.2075], ["O", 0.1795, 0.6811, 0.5891], ["Al", 0.2146, 0.6881, 0.4311], ["Al", 0.6111, 0.4653, 0.9253], ["O", 0.4144, 0.9378, 0.9399], ["O", 0.2672, 0.8087, 0.7663], ["O", 0.9095, 0.1255, 0.2514], ["Al", 0.6472, 0.5725, 0.3367], ["Ga", 0.0827, 0.741, 0.9375], ["O", 0.2806, 0.5602, 0.8275], ["O", 0.4601, 0.4534, 0.9556], ["O", 0.2355, 0.6801, 0.2702], ["Ga", 0.3057, 0.9352, 0.357], ["Ga", 0.5609, 0.5235, 0.6364], ["O", 0.7037, 0.3535, 0.9997], ["Al", 0.3816, 0.617, 0.2757], ["Al", 0.8548, 0.4971, 0.5048], ["Al", 0.3149, 0.5401, 0.9851], ["O", 0.468, 0.2775, 0.1202], ["O", 0.6923, 0.2487, 0.6177], ["O", 0.9124, 0.1632, 0.9773], ["O", 0.4681, 0.705, 0.8946], ["Ga", 0.0338, 0.9267, 0.4577], ["O", 0.1122, 0.2804, 0.3555], ["O", 0.9091, 0.8347, 0.3971], ["Al", 0.5742, 0.1696, 0.0517], ["Al", 0.7699, 0.3994, 0.135], ["O", 0.1, 0.4424, 0.7077], ["Al", 0.6876, 0.9004, 0.1352], ["Al", 0.1987, 0.4034, 0.8328], ["O", 0.8723, 0.9554, 0.8064], ["O", 0.5179, 0.3035, 0.406], ["O", 0.1538, 0.5296, 0.4478], ["Ga", 0.4336, 0.937, 0.1257], ["O", 0.6779, 0.2106, 0.1898], ["O", 0.0146, 0.9124, 0.182], ["O", 0.7249, 0.5072, 0.6011], ["O", 0.8926, 0.3643, 0.6003], ["O", 0.3415, 0.46, 0.3276], ["O", 0.7931, 0.0235, 0.5954], ["O", 0.4253, 0.4196, 0.599], ["O", 0.0963, 0.0931, 0.0688], ["Al", 0.2678, 0.9446, 0.8551], ["Al", 0.1352, 0.7902, 0.6844], ["Al", 0.3537, 0.2897, 0.654], ["O", 0.2793, 0.9588, 0.1872], ["Al", 0.1463, 0.9509, 0.1087], ["O", 0.7805, 0.6185, 0.4063], ["O", 0.7772, 0.7672, 0.1637], ["O", 0.2281, 0.262, 0.5713], ["O", 0.8212, 0.218, 0.4216], ["O", 0.8131, 0.9817, 0.0686], ["O", 0.9297, 0.4408, 0.3783], ["O", 0.9349, 0.7759, 0.9925], ["Al", 0.9851, 0.3201, 0.7278], ["Al", 0.5797, 0.2069, 0.5184], ["O", 0.8498, 0.5347, 0.1109], ["O", 0.1149, 0.0389, 0.8296], ["Al", 0.3688, 0.6805, 0.7789], ["Al", 0.7461, 0.9282, 0.7064], ["Al", 0.1348, 0.6227, 0.1714], ["Al", 0.5836, 0.9388, 0.3881], ["Ga", 0.7852, 0.7643, 0.4849], ["Ga", 0.5589, 0.3114, 0.2477], ["O", 0.4741, 0.6677, 0.6566], ["O", 0.325, 0.3124, 0.8017]]}, "structure_after_r2scan": {"lattice_angstrom": [[10.997, -0.043, 0.02], [-0.043, 11.446, 0.109], [0.02, 0.109, 11.295]], "sites_fractional": [["O", 0.7086, 0.9563, 0.2925], ["O", 0.5429, 0.648, 0.248], ["Ga", 0.8002, 0.6565, 0.9986], ["O", 0.1655, 0.6287, 0.0197], ["Al", 0.916, 0.7954, 0.2384], ["O", 0.2427, 0.3952, 0.9898], ["O", 0.8406, 0.3198, 0.8039], ["Al", 0.5534, 0.8363, 0.9109], ["Al", 0.1642, 0.1735, 0.4621], ["O", 0.0589, 0.9123, 0.6274], ["O", 0.5685, 0.0217, 0.1102], ["O", 0.3776, 0.6894, 0.4301], ["Al", 0.4413, 0.4306, 0.4451], ["Al", 0.9525, 0.5039, 0.23], ["O", 0.7125, 0.8032, 0.9235], ["Al", 0.7483, 0.3761, 0.6888], ["O", 0.0327, 0.722, 0.7797], ["Ga", 0.4988, 0.0664, 0.8424], ["O", 0.9991, 0.6648, 0.2344], ["Al", 0.9967, 0.0214, 0.7218], ["O", 0.6637, 0.4436, 0.2452], ["O", 0.4359, 0.9074, 0.5363], ["O", 0.1765, 0.8482, 0.4155], ["Al", 0.9425, 0.2736, 0.3205], ["O", 0.4558, 0.1741, 0.6109], ["O", 0.6502, 0.1496, 0.9177], ["Al", 0.0984, 0.5492, 0.5954], ["O", 0.085, 0.2855, 0.8491], ["O", 0.9036, 0.351, 0.1881], ["O", 0.2889, 0.0683, 0.4546], ["O", 0.6146, 0.4337, 0.7706], ["Al", 0.5275, 0.6594, 0.0871], ["Al", 0.8848, 0.6656, 0.7278], ["O", 0.4588, 0.9084, 0.3014], ["O", 0.6244, 0.8046, 0.4704], ["O", 0.8237, 0.5938, 0.8478], ["Al", 0.7814, 0.238, 0.9218], ["Al", 0.0644, 0.1551, 0.9253], ["O", 0.6432, 0.5847, 0.0167], ["O", 0.6065, 0.0869, 0.4319], ["Al", 0.3817, 0.3134, 0.9645], ["O", 0.3804, 0.6007, 0.1134], ["Al", 0.835, 0.1697, 0.5712], ["Ga", 0.7485, 0.1151, 0.3088], ["O", 0.3519, 0.0296, 0.7452], ["O", 0.0384, 0.0821, 0.4544], ["Al", 0.8413, 0.8882, 0.9455], ["O", 0.9457, 0.6009, 0.5941], ["Al", 0.1772, 0.4266, 0.3414], ["O", 0.7942, 0.7787, 0.6532], ["Al", 0.3771, 0.0379, 0.59], ["O", 0.5992, 0.9407, 0.7831], ["Al", 0.4778, 0.758, 0.5269], ["Al", 0.9343, 0.0682, 0.1118], ["O", 0.1775, 0.872, 0.9766], ["O", 0.4299, 0.166, 0.9506], ["O", 0.5515, 0.5386, 0.4535], ["O", 0.5485, 0.8145, 0.083], ["O", 0.9632, 0.1653, 0.6736], ["O", 0.1147, 0.4796, 0.2103], ["O", 0.1817, 0.6846, 0.5889], ["Al", 0.2153, 0.6917, 0.4302], ["Al", 0.613, 0.4668, 0.9217], ["O", 0.4152, 0.936, 0.9414], ["O", 0.2684, 0.8081, 0.7693], ["O", 0.9078, 0.1323, 0.2444], ["Al", 0.6495, 0.573, 0.3334], ["Ga", 0.0852, 0.7389, 0.9351], ["O", 0.2808, 0.5598, 0.8288], ["O", 0.4598, 0.4503, 0.9557], ["O", 0.2395, 0.6849, 0.2702], ["Ga", 0.3052, 0.9389, 0.3557], ["Ga", 0.5584, 0.5214, 0.6343], ["O", 0.7081, 0.3585, 0.9976], ["Al", 0.3853, 0.6179, 0.2784], ["Al", 0.8576, 0.4981, 0.5037], ["Al", 0.3145, 0.5363, 0.9866], ["O", 0.4621, 0.2791, 0.1203], ["O", 0.6939, 0.2459, 0.6156], ["O", 0.9095, 0.1634, 0.9765], ["O", 0.4683, 0.7064, 0.8982], ["Ga", 0.0335, 0.9276, 0.459], ["O", 0.1124, 0.2832, 0.3569], ["O", 0.9115, 0.8319, 0.4003], ["Al", 0.5643, 0.167, 0.0586], ["Al", 0.7714, 0.4099, 0.1293], ["O", 0.1028, 0.4433, 0.7074], ["Al", 0.6872, 0.9025, 0.1462], ["Al", 0.199, 0.403, 0.8327], ["O", 0.8746, 0.9534, 0.8073], ["O", 0.5171, 0.3026, 0.4041], ["O", 0.1539, 0.5341, 0.4498], ["Ga", 0.4318, 0.9323, 0.1247], ["O", 0.6705, 0.2089, 0.191], ["O", 0.0092, 0.9143, 0.1832], ["O", 0.7241, 0.5037, 0.5981], ["O", 0.8968, 0.3679, 0.5982], ["O", 0.3415, 0.4627, 0.3293], ["O", 0.7962, 0.0195, 0.5964], ["O", 0.4226, 0.4164, 0.5973], ["O", 0.0959, 0.0885, 0.0639], ["Al", 0.2678, 0.9435, 0.8552], ["Al", 0.1366, 0.7908, 0.6833], ["Al", 0.3509, 0.2869, 0.6555], ["O", 0.2771, 0.9581, 0.1869], ["Al", 0.1431, 0.9486, 0.107], ["O", 0.7831, 0.6192, 0.4059], ["O", 0.774, 0.7719, 0.1719], ["O", 0.2229, 0.2565, 0.5742], ["O", 0.8228, 0.2172, 0.4207], ["O", 0.8088, 0.9787, 0.0635], ["O", 0.9292, 0.4423, 0.3766], ["O", 0.9354, 0.7724, 0.9928], ["Al", 0.9879, 0.3175, 0.7227], ["Al", 0.5789, 0.2069, 0.5165], ["O", 0.8535, 0.5425, 0.109], ["O", 0.1164, 0.0391, 0.8285], ["Al", 0.3697, 0.6802, 0.7819], ["Al", 0.7476, 0.9239, 0.7079], ["Al", 0.1391, 0.6267, 0.1716], ["Al", 0.5833, 0.9402, 0.3952], ["Ga", 0.7862, 0.7597, 0.4868], ["Ga", 0.557, 0.3147, 0.2452], ["O", 0.4746, 0.6658, 0.6579], ["O", 0.3279, 0.3139, 0.8022]]}, "run_times": ["r²SCAN and HSE06 on the channel's crystal in our DFT code (8 atoms): 8 s on 16 vCPUs (Intel Xeon).", "melt and quench of the insulator on the channel with PET-MAD, 10 runs (295 atoms): 849 to 2,560 s each on 16 vCPUs (AMD EPYC, Intel Xeon).", "r²SCAN relaxation of the stack in our DFT code, 10 runs (391 atoms): 155 to 551 s each on 16 vCPUs (AMD EPYC, Intel Xeon).", "melt, quench and vibrations of the glass with PET-MAD, on its energy's gradient, 6 runs (125 atoms): 4,374 to 4,922 s each on 4 vCPUs (AMD EPYC).", "r²SCAN relaxation of the glass in our DFT code, 6 runs (125 atoms): 120 to 239 s each on 16 vCPUs (AMD EPYC, Intel Xeon).", "levels of the glass in our DFT code, once with HSE06 and twice with dielectric-dependent PBE0, 6 runs (125 atoms): 197 to 391 s each on 16 vCPUs (AMD EPYC, Intel Xeon)."]}